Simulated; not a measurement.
{"title": "On chlorinated monoclinic HfO₂(-111), with 9.2 Cl per nm², one Hf atom takes 2 tfac in exchange for the surface's halide", "sort": "ligand exchange", "process": "A model of a step in thermal atomic layer etching. Materials and reagents are varied systematically, so this pair needn't be a known or workable etch.", "surface": "chlorinated monoclinic HfO₂(-111), with 9.2 Cl per nm². The reacting atom is one of the top Hf atoms, chosen for its bonds to Cl. As prepared it has 4 O and 3 Cl as neighbours, of which no Cl is terminal. But the starting surface here is a rebuilt form that a search found, 0.76 eV below the prepared one in r²SCAN+rVV10, in which the Hf atom has already come out onto the surface, 3.2 Å from its site, and has 5 Cl and 1 O as neighbours. Some O and Cl have also changed sites.", "notation": "Each energy is that of its equation's right side less the left, so it's negative where energy is released. What isn't in square brackets is a gas. tfac is trifluoroacetylacetonate.", "series": [{"series": "On chlorides, heavier halides and chlorinated surfaces, a metal atom takes 2 tfac in exchange for the surface's halide", "what_changes": "the surface", "here": "chlorinated monoclinic HfO₂(-111), with 9.2 Cl per nm²"}, {"series": "On chlorinated monoclinic HfO₂(-111), with 9.2 Cl per nm², one Hf atom takes 2 of an anionic ligand in exchange for the surface's halide", "what_changes": "the ligand", "here": "tfac"}, {"series": "On chlorinated monoclinic HfO₂(-111), with 9.2 Cl per nm², one Hf atom takes one tfac after another", "what_changes": "their number", "here": 2}], "method": {"slab": "The slab was cut from the bulk crystal, with 3 trilayers, of which the lowest is held. Some of the top layer's O were each exchanged for two Cl, at places that were sought with the learned potential PET-MAD and ranked in r²SCAN+rVV10. Its back has the same ending, which is held too. For this record DFT relaxed all but the 42 held atoms of the slab's 120 (Hf₃₆O₆₀Cl₂₄), in a periodic cell of 11.87 by 12.09 Å at 114° (1.31 nm²) that is 30 Å high.", "dft": "Plane-wave PAW DFT in our DFT code, with a cutoff of 570 eV (around which the plane waves fade out), the Γ point alone, Gaussian smearing of 0.02 eV and a dipole correction. Each gas is one molecule in a box, at the same cutoff. Structures were converged on r²SCAN+rVV10's own forces, to 0.03 eV/Å unless a doubt says otherwise, by our optimiser, in which a learned potential only chooses the next point. Each energy is then a single point with a search for lower electronic states, magnetic ones included. The values in HSE06-D3(BJ), rev-vdW-DF2, RPBE and ωB97M-V are such single points on r²SCAN+rVV10's structures, and not those methods' own minima or saddles. RPBE has no dispersion term, so can put a state that dispersion binds, as it does a large adsorbed molecule, far too high. The values on a finer k-mesh are single points on the same structures.", "search": "Each changed surface was searched with the potential PET-MAD-S 1.6, learned from r²SCAN without spin, with D3(BJ) added, in 288 to 528 relaxations from random starts, short hot dynamics, ligands placed anew and hops of anions. Only forms in which every ligand is whole and bonded to the reacting atom, and no other metal atom has moved by over 1.6 Å, were counted. Those counts include a deeper search, from new starts and with more moves of anions, for the starting surface, the surface with 1 tfac on its Hf atom and 1 Cl fewer, the surface with 2 tfac on its Hf atom and 2 Cl fewer and the surface without its Hf atom and 4 Cl. The prepared surface stays the start unless DFT puts another form over 0.1 eV lower. The vacancy was also searched without the limit on moves, which gained 0.1 eV at most. More starts were then made from these states' forms and their relatives' (with other ligands, or more or fewer, on this slab or a like one), and most were first relaxed and ranked with a second learned potential. Such a start led DFT to the given form of [the starting surface] and [the surface with 1 tfac on its Hf atom and 1 Cl fewer]. This record's counts and times leave out that ranking, and the starts that weren't kept. Molecules' shapes and spins were searched with the learned potential OrbMol-v2. DFT relaxed the lowest one or few of each, and its own lowest is given. A lower form may exist."}, "known_errors": ["This sort missed our check against the temperatures at which chlorosilanes and TiCl₄ begin to etch fluoride powders, which tests only an order. Over 17 cases, the energy of an atom's whole removal from one flat face in r²SCAN+rVV10 put 28 of 38 like pairs (74%) in the measured order, where the mark was 75% and chance gives 50%. Those cases rest on seven slabs, and no other ligand or sort of surface was tested.", "A search with twice the effort and another seed led DFT to a form of one of the changed surfaces over 0.1 eV lower in 11 of 46 repeated cases (by up to 1.33 eV). Those repeats were made without any deeper search. On halides, slabs with 1.5 to 2.1 times the atoms changed 12 cases' energies by 0.076 eV on average (2.1% of their mean size), and by at most 0.22. VASP, on the same structures and where it found the same total moments, changed 26 cases' energies by 0.035 eV on average (1.3% of their mean size), and by at most 0.18. A finer k-mesh changed 24 cases' energies by 0.007 eV on average (0.2% of their mean size), and by at most 0.08.", "With two or more ligands on the atom, one search alone can miss a far lower form. ", "Molecules and crystals passed our check of the changes between like cases, against measured or tabulated enthalpies, which include the vibrations that these energies lack. r²SCAN+rVV10's mean errors, with their shares of the enthalpies' mean size, were 0.17 eV (5%) for 19 sublimations of halides, 0.10 eV (9%) for 13 gaseous dimers and adducts, 0.31 eV (33%) for 9 gas reactions that each exchange two to four F for Cl (half of it from InF₃ alone) and 0.33 eV (35%) for 4 reactions that form gaseous acetylacetonates. In the first two groups its values mostly lie above the enthalpies. On r²SCAN+rVV10's structures the four shares were 4, 8, 50 and 52% in HSE06-D3(BJ); 11, 10, 39 and 46% in rev-vdW-DF2; 43, 42, 41 and 53% in RPBE; 4, 5, 35 and 24% in ωB97M-V.", "Energies are electronic ones, extrapolated to no smearing, with no zero-point, thermal or entropy terms and no spin–orbit coupling. They hold for this slab and coverage, and the slab's size wasn't varied for this case.", "These are differences between minima. No barrier was calculated, nor any decomposition of the ligands, and each gas is the one written molecule, though some would condense or form larger ones."], "doubts": ["Its Cl are crowded, as close as about 3 Å, so taking one off also releases strain."], "values": [{"quantity": "energy to take up the last ligand from its acid", "definition": "[the surface with 1 tfac on its Hf atom and 1 Cl fewer] + Htfac → [the surface with 2 tfac on its Hf atom and 2 Cl fewer] + HCl", "eV": {"r²SCAN+rVV10": -0.23, "HSE06-D3(BJ)": -0.17, "rev-vdW-DF2": -0.07, "RPBE": 1.2, "ωB97M-V": -0.41, "r²SCAN+rVV10 on a finer k-mesh": -0.23}, "agreement": "The 4 methods with dispersion agree on the sign, and span 0.34 eV, or 148% of r²SCAN+rVV10's value. RPBE, without dispersion, has the opposite sign to r²SCAN+rVV10."}, {"quantity": "energy for the atom to leave with its ligands", "definition": "[the surface with 2 tfac on its Hf atom and 2 Cl fewer] → [the surface without its Hf atom and 4 Cl] + HfCl₂(tfac)₂", "eV": {"r²SCAN+rVV10": 2.0, "HSE06-D3(BJ)": 2.27, "rev-vdW-DF2": 1.49, "RPBE": -1.52, "ωB97M-V": 2.41, "r²SCAN+rVV10 on a finer k-mesh": 2.01}, "agreement": "The 4 methods with dispersion agree on the sign, and span 0.92 eV, or 46% of r²SCAN+rVV10's value. RPBE, without dispersion, has the opposite sign to r²SCAN+rVV10."}, {"quantity": "energy for the atom to leave as its plain halide", "definition": "[the starting surface] → [the surface without its Hf atom and 4 Cl] + HfCl₄", "eV": {"r²SCAN+rVV10": 2.27, "HSE06-D3(BJ)": 2.53, "rev-vdW-DF2": 1.85, "RPBE": 0.02, "ωB97M-V": 2.51, "r²SCAN+rVV10 on a finer k-mesh": 2.28}, "agreement": "The 4 methods with dispersion agree on the sign, and span 0.68 eV, or 30% of r²SCAN+rVV10's value."}, {"quantity": "energy of the whole removal from this site", "definition": "[the starting surface] + 2 Htfac → [the surface without its Hf atom and 4 Cl] + HfCl₂(tfac)₂ + 2 HCl", "eV": {"r²SCAN+rVV10": 1.36, "HSE06-D3(BJ)": 1.8, "rev-vdW-DF2": 1.13, "RPBE": -0.04, "ωB97M-V": 1.43, "r²SCAN+rVV10 on a finer k-mesh": 1.37}, "agreement": "The 4 methods with dispersion agree on the sign, and span 0.67 eV, or 49% of r²SCAN+rVV10's value. RPBE, without dispersion, has the opposite sign to r²SCAN+rVV10."}], "notes": ["With 2 tfac, 1 of the surface's own O has changed site. That state's energy includes this, on which the methods can differ much.", "With 2 tfac, the Hf atom has moved 2.0 Å from its place in the rebuilt surface.", "Around the vacancy, 1 of the surface's own O has changed site. That state's energy includes this, on which the methods can differ much."], "states": {"about": "All of these are r²SCAN+rVV10's, unless a key names another method. An atom's number is its place in the cell, and a bonded neighbour is any atom within about 1.3 times the sum of the covalent radii. A slab's gap and edges are those of the whole thin slab at its k-points, surface states and underside included, so they aren't the material's own. Where a molecule has no bound empty level, its LUMO is a state of its box. The dipole is the whole cell's, and is positive where its positive end is on top. Numbers differ from state to state. Positions are those of the reacting atom, its ligands and their bonded neighbours, or of the atoms around a vacancy, with the vacuum along +z.", "each": [{"state": "the starting surface", "formula": "Hf₃₆O₆₀Cl₂₄", "other_starts_relaxed_by_dft_lie_higher_by_eV": [0.72, 0.72, 0.75, 0.76], "bonded_neighbours_Å": {"Hf107": "O104 2.06, Cl109 2.29, Cl110 2.34, Cl120 2.50, Cl114 2.52, Cl116 2.86"}, "bonds_that_tie_it_to_the_surface_Å": {"Hf107": [2.06, 2.5, 2.52, 2.86]}, "bader_charges_e": {"Hf107": 2.5}, "gap_eV": {"r²SCAN+rVV10": 3.55, "HSE06-D3(BJ)": 4.51}, "band_edges_from_the_vacuum_eV": {"r²SCAN+rVV10": {"highest_filled": -7.9, "lowest_empty": -4.36}, "HSE06-D3(BJ)": {"highest_filled": -8.5, "lowest_empty": -4.0}}, "dipole_e_Å": -0.1, "positions_Å": "O104 6.71 9.08 15.71; Hf107 6.29 8.54 17.65; Cl109 7.94 8.76 19.23; Cl110 4.61 7.65 19.00; Cl114 7.03 6.25 16.92; Cl116 3.93 8.69 16.04; Cl120 5.54 10.93 17.63"}, {"state": "the surface with 1 tfac on its Hf atom and 1 Cl fewer", "formula": "Hf₃₆C₅H₄O₆₂Cl₂₃F₃", "other_starts_relaxed_by_dft_lie_higher_by_eV": [0.22, 0.22, 0.25, 1.5, 1.56, 1.56, 1.8], "bonded_neighbours_Å": {"Hf107": "O104 2.06, O129 2.06, O120 2.11, Cl109 2.33, Cl119 2.57, Cl113 2.86, Cl114 2.90"}, "bonds_that_tie_it_to_the_surface_Å": {"Hf107": [2.06, 2.57, 2.86, 2.9]}, "ligands'_bonds_to_metal_atoms_Å": ["tfac: O120–Hf107 2.11, O129–Hf107 2.06"], "rise_from_its_starting_place_Å": 0.21, "bader_charges_e": {"Hf107": 2.62, "O120": -1.23, "O129": -1.24, "sum over the ligands": -0.64}, "gap_eV": {"r²SCAN+rVV10": 3.23, "HSE06-D3(BJ)": 4.12}, "dipole_e_Å": 0.58}, {"state": "the surface with 2 tfac on its Hf atom and 2 Cl fewer", "formula": "Hf₃₆C₁₀H₈O₆₄Cl₂₂F₆", "other_starts_relaxed_by_dft_lie_higher_by_eV": [0.0, 0.11, 2.38, 2.44, 2.52, 2.55], "bonded_neighbours_Å": {"Hf107": "O119 2.05, O104 2.07, O133 2.11, O128 2.12, O142 2.14, Cl118 2.52, Cl109 2.82"}, "bonds_that_tie_it_to_the_surface_Å": {"Hf107": [2.07, 2.52, 2.82]}, "ligands'_bonds_to_metal_atoms_Å": ["tfac: O119–Hf107 2.05, O128–Hf107 2.12", "tfac: O133–Hf107 2.11, O142–Hf107 2.14"], "rise_from_its_starting_place_Å": 0.08, "bader_charges_e": {"Hf107": 2.72, "O119": -1.22, "O128": -1.24, "O133": -1.24, "O142": -1.24, "sum over the ligands": -1.31}, "gap_eV": {"r²SCAN+rVV10": 2.86, "HSE06-D3(BJ)": 3.79}, "band_edges_from_the_vacuum_eV": {"r²SCAN+rVV10": {"highest_filled": -6.49, "lowest_empty": -3.63}, "HSE06-D3(BJ)": {"highest_filled": -7.07, "lowest_empty": -3.28}}, "dipole_e_Å": 0.87, "positions_Å": "O104 3.83 9.07 15.74; Hf107 4.25 8.72 17.73; Cl109 6.59 8.84 16.17; Cl118 4.73 11.18 17.48; O119 3.15 9.46 19.29; C120 2.17 8.97 19.95; C121 1.78 9.85 21.14; F122 0.78 9.31 21.86; F123 1.38 11.05 20.71; F124 2.83 10.02 21.96; C125 1.52 7.80 19.70; C126 1.79 7.05 18.53; C127 1.30 5.65 18.42; O128 2.50 7.52 17.59; H129 0.76 7.45 20.38; H130 2.16 5.01 18.65; H131 0.98 5.41 17.41; H132 0.50 5.45 19.11; O133 4.62 6.87 18.69; C134 5.48 6.41 19.52; C135 5.17 4.97 19.95; F136 4.00 4.96 20.62; F137 6.11 4.46 20.74; F138 5.03 4.16 18.89; C139 6.55 7.07 20.05; C140 6.79 8.41 19.68; C141 8.04 9.10 20.09; O142 5.97 9.06 18.96; H143 7.24 6.56 20.70; H144 8.43 8.71 21.03; H145 7.88 10.18 20.14; H146 8.78 8.91 19.31"}, {"state": "Htfac", "formula": "C₅H₅O₂F₃", "bonded_neighbours_Å": {"H1": "O11 1.02"}, "bader_charges_e": {"H1": 0.65, "O11": -1.19}}, {"state": "HCl", "formula": "HCl", "bonded_neighbours_Å": {"H1": "Cl2 1.28"}, "bader_charges_e": {"H1": 0.29, "Cl2": -0.29}}, {"state": "the surface without its Hf atom and 4 Cl", "formula": "Hf₃₅O₆₀Cl₂₀", "other_starts_relaxed_by_dft_lie_higher_by_eV": [0.0, 0.34, 0.34, 0.5], "bonded_neighbours_Å": {"Cl115": "Hf94 2.48, Hf101 2.60", "O104": "Hf88 1.93, Hf101 1.98", "Hf101": "O104 1.98, O98 1.98, O77 2.00, O93 2.15, O87 2.29, Cl115 2.60", "Hf94": "O99 2.06, O85 2.11, O82 2.12, O93 2.16, O73 2.22, Cl115 2.48, Cl111 2.68", "Cl108": "Hf59 2.53, Hf89 2.55", "Cl109": "Hf95 2.54, Hf100 2.62", "Hf89": "O105 2.04, O80 2.05, O85 2.20, O83 2.25, O71 2.34, Cl114 2.38, Cl108 2.55", "Hf88": "O104 1.93, O84 2.08, O92 2.14, O79 2.20, O72 2.24, O87 2.26, Cl113 2.69"}, "gap_eV": {"r²SCAN+rVV10": 3.48, "HSE06-D3(BJ)": 4.45}, "dipole_e_Å": 0.34, "positions_Å": "Hf88 2.24 9.04 14.48; Hf89 7.80 5.41 14.71; Hf94 8.46 9.37 14.71; Hf101 5.12 10.62 14.81; O104 3.85 9.27 15.52; Cl108 5.81 6.82 13.96; Cl109 3.71 5.14 16.27; Cl115 6.57 9.03 16.29"}, {"state": "HfCl₂(tfac)₂", "formula": "HfC₁₀H₈O₄Cl₂F₆", "other_starts_relaxed_by_dft_lie_higher_by_eV": [0.09], "bonded_neighbours_Å": {"Hf1": "O13 2.07, O27 2.07, O18 2.17, O4 2.17, Cl3 2.36, Cl2 2.36"}, "bader_charges_e": {"Hf1": 2.65, "Cl2": -0.66, "Cl3": -0.66, "O4": -1.22, "O13": -1.24, "O18": -1.22, "O27": -1.24}, "homo_lumo_gap_eV": {"r²SCAN+rVV10": 3.32, "HSE06-D3(BJ)": 4.15}, "positions_Å": "Hf1 8.00 10.02 10.23; Cl2 6.30 8.80 9.14; Cl3 6.78 11.28 11.81; O4 9.51 9.02 9.04; C5 10.43 8.24 9.41; C6 11.48 7.99 8.31; F7 10.89 7.53 7.20; F8 12.42 7.11 8.68; F9 12.08 9.15 8.00; C10 10.58 7.62 10.64; C11 9.64 7.80 11.67; C12 9.76 7.06 12.95; O13 8.64 8.58 11.56; H14 11.42 6.96 10.80; H15 8.85 6.49 13.12; H16 9.83 7.78 13.77; H17 10.62 6.40 12.98; O18 9.84 11.00 10.84; C19 10.61 11.75 10.19; C20 11.96 11.98 10.88; F21 12.60 10.80 10.99; F22 12.75 12.81 10.20; F23 11.78 12.47 12.11; C24 10.35 12.36 8.97; C25 9.13 12.21 8.31; C26 8.83 12.94 7.04; O27 8.19 11.46 8.76; H28 11.11 13.00 8.53; H29 9.65 13.58 6.74; H30 7.92 13.53 7.17; H31 8.62 12.21 6.26"}, {"state": "HfCl₄", "formula": "HfCl₄", "bonded_neighbours_Å": {"Hf1": "Cl5 2.30, Cl4 2.30, Cl2 2.30, Cl3 2.30"}, "bader_charges_e": {"Hf1": 2.39, "Cl5": -0.6}}]}, "run_times": ["r²SCAN+rVV10 relaxation in our DFT code, with the learned potential PET-MAD choosing the steps, 32 runs (115 to 146 atoms): 49 to 1,072 s each on 16 vCPUs (AMD EPYC, AMD EPYC 9755, Intel Xeon).", "r²SCAN+rVV10 single point in our DFT code, with a search for lower electronic states, 37 runs (115 to 146 atoms): 109 to 2,015 s each on 16 vCPUs (AMD EPYC, AMD EPYC 9755, Intel Xeon).", "search for low forms with the learned potential PET-MAD and D3(BJ), 6 runs (115 to 146 atoms): 1,034 to 2,945 s each on 16 vCPUs (AMD EPYC, Intel Xeon).", "search for low forms with the learned potential PET-MAD and D3(BJ), 3 runs (115 to 120 atoms): 1,703 to 2,134 s each on 32 vCPUs (AMD EPYC, Intel Xeon).", "rev-vdW-DF2 single point in our DFT code, with a search for lower electronic states, 5 runs (115 to 146 atoms): 59 to 175 s each on 16 vCPUs (AMD EPYC, AMD EPYC 9755, Intel Xeon).", "RPBE single point in our DFT code, with a search for lower electronic states, 5 runs (115 to 146 atoms): 42 to 188 s each on 16 vCPUs (AMD EPYC, AMD EPYC 9755, Intel Xeon).", "HSE06-D3(BJ) single point in our DFT code, with a search for lower electronic states, 3 runs (120 to 146 atoms): 22 to 28 s each on one H100.", "ωB97M-V single point in our DFT code, with a search for lower electronic states, 3 runs (120 to 146 atoms): 73 to 79 s each on one H100.", "search for a molecule's low forms with the learned potential OrbMol-v2, 4 runs (2 to 31 atoms): 9 to 151 s each on 8 vCPUs (AMD EPYC, Intel Xeon).", "r²SCAN+rVV10 relaxation of a molecule in our DFT code, with the learned potential OrbMol-v2 choosing the steps, 5 runs (2 to 31 atoms): 13 to 245 s each on 16 vCPUs (AMD EPYC, Intel Xeon).", "r²SCAN+rVV10 single point of a molecule in our DFT code, with a search for lower electronic states, 5 runs (15 to 31 atoms): 43 to 564 s each on 16 vCPUs (AMD EPYC, Intel Xeon).", "rev-vdW-DF2 single point of a molecule in our DFT code, with a search for lower electronic states, 2 runs (15 to 31 atoms): 20 to 65 s each on 16 vCPUs (AMD EPYC, Intel Xeon).", "RPBE single point of a molecule in our DFT code, with a search for lower electronic states, 2 runs (15 to 31 atoms): 10 to 96 s each on 16 vCPUs (AMD EPYC, Intel Xeon).", "HSE06-D3(BJ) single point of a molecule in our DFT code, with a search for lower electronic states (15 atoms): 19 s on one H200.", "ωB97M-V single point of a molecule in our DFT code, with a search for lower electronic states, 2 runs (5 to 15 atoms): 16 to 22 s each on one H200.", "r²SCAN+rVV10 single point of a molecule in our DFT code, with a search for lower electronic states, 4 runs (2 to 5 atoms): 30 to 60 s each on 8 vCPUs (AMD EPYC).", "rev-vdW-DF2 single point of a molecule in our DFT code, with a search for lower electronic states, 2 runs (2 to 5 atoms): 21 to 23 s each on 8 vCPUs (AMD EPYC).", "RPBE single point of a molecule in our DFT code, with a search for lower electronic states, 2 runs (2 to 5 atoms): 9 to 12 s each on 8 vCPUs (AMD EPYC).", "HSE06-D3(BJ) single point of a molecule in our DFT code, with a search for lower electronic states (2 atoms): 17 s on 8 vCPUs (AMD EPYC).", "ωB97M-V single point of a molecule in our DFT code, with a search for lower electronic states (2 atoms): 60 s on 8 vCPUs (AMD EPYC).", "HSE06-D3(BJ) single point in our DFT code, with a search for lower electronic states (115 atoms): 23 s on one H200.", "ωB97M-V single point in our DFT code, with a search for lower electronic states (115 atoms): 60 s on one H200.", "HSE06-D3(BJ) single point of a molecule in our DFT code, with a search for lower electronic states, 2 runs (5 to 31 atoms): 12 to 16 s each on one H100.", "ωB97M-V single point of a molecule in our DFT code, with a search for lower electronic states (31 atoms): 39 s on one H100.", "HSE06-D3(BJ) single point in our DFT code, with a search for lower electronic states (115 atoms): 547 s on 16 vCPUs (AMD EPYC).", "ωB97M-V single point in our DFT code, with a search for lower electronic states (115 atoms): 2,744 s on 16 vCPUs (AMD EPYC)."]}